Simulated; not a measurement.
{"material": "amorphous SiO₂/largely crystalline HfO₂ with an oxide layer of 75% Ce and 25% Ta", "family": "dipole layers between amorphous silica and largely crystalline hafnia", "design": {"dopant": "Ce", "codopant": "Ta", "share": 25}, "added_cations_1e14_per_cm2": {"Ce": 5.44, "Ta": 1.81}, "method": "Learned potentials made this structure. NEP89 quenched the two films, and PET-MAD relaxed them, and then, with every mass set to 25 u, melted the middle of the stack at 5000 K, held it at 3200 K for 4.5 ps, cooled it to 1400 K in 9 ps and then to 100 K, and relaxed it. r²SCAN at 500 eV (PAW, Γ point, dipole correction) then relaxed it for up to 12 steps, towards 0.12 eV/Å. Atoms tagged 0 stayed where the potentials put them, and those tagged 2 moved as one body. The undoped stacks' and crystalline oxides' values were calculated beforehand in the DFT code, with the same PAW files. A threshold shift is the vacuum step of a blank, which is the same stack with a layer of HfO₂, less this stack's.", "check_against_measurements": "This method missed its check: for six elements, differences between mean shifts were 0.32 V off, where 0.25 was allowed and predicting no change gives 0.44. That supports a large change's direction, and not its size. The other quantities are unchecked. No measured shift was compared for Ce.", "limits": "There is no silicon channel, gate metal or fixed charge, and the layer was put at the interface by hand. The potentials have no explicit long-range electrostatics. PET-MAD's energies favour large dipoles more than r²SCAN's do, so it probably exaggerates differences between layers. The slab's free faces can set its gap. The melt's height is fixed by an assumed volume for each oxide, which the added thickness mostly repeats.", "note": "This is one small glass. Its step scatters from glass to glass by 0.6 to 1.2 V, depending on the layer, so only the mean of many is a prediction. A state's shares are as the DFT code divides it among the atoms, and another division would give other shares.", "zero_of_the_shifts": "The blank only adds HfO₂ to HfO₂, which should shift nothing, yet its vacuum step lies 0.26 ± 0.05 V from that of the stack with no layer, for an unknown cause. So the zero of these shifts is unsure by about that much, and those from the blank were mostly more negative than the measured ones.", "threshold_shift_of_all_cells_V": {"mean": -0.373, "standard_error": 0.055, "cells": 120, "mean_from_the_stack_with_no_layer": -0.098}, "r2SCAN": {"vacuum_step_hafnia_less_silica_eV": -1.71, "slab_gap_eV": 1.51, "highest_filled_state_shares": {"O": 0.92, "Si": 0.01, "Hf": 0.01, "Ce": 0.06, "Ta": 0.01}, "lowest_empty_state_shares": {"O": 0.05, "Si": 0.0, "Hf": 0.0, "Ce": 0.95, "Ta": 0.0}, "threshold_shift_V": -0.067, "largest_force_left_eV_per_angstrom": 0.112, "dopants": {"Ce": {"effective_coordination_number": 4.96, "oxygen_bond_angstrom": 2.257, "share_of_its_oxygens_on_Si": 0.41, "share_of_its_oxygens_on_Hf": 0.59}, "Ta": {"effective_coordination_number": 4.86, "oxygen_bond_angstrom": 1.925, "share_of_its_oxygens_on_Si": 0.56, "share_of_its_oxygens_on_Hf": 0.11}}, "Si_O_Si_bridges": 39, "oxygens_on_one_Si": 19, "O_O_bonds": 0}, "structure_from_the_learned_potentials": {"cell_angstrom": [10.5, 10.5, 30.0], "elements": "O O Si O Si Si Si O O O O Si O O O O O O O Si O Si O Si O Si Si O O Si O Si O O O O O Si O O Si O Si Si O O Si O O O O Si Si O O O Si O Si O O O O O O O O Si O Si Si O O O O O Hf O O Hf Hf Hf O O Hf O O O O O Hf O O Hf Hf Hf Hf O O O O O Hf O Hf O O O Hf O O O O O O O Hf Hf Hf Hf Hf O Hf Hf O O O O O O Hf O O Hf O O O Hf O O Hf O O O O O O O O O Ce O Ce O O O Ta Ce Ce O Ce O Ce O O O O Ta O", "tags": "1010111001001001011010101001001001000011101110100000010011100111011000101121211111112112222112121211112112212112222211111121211111112111122111111111111111111111111111111", "positions_angstrom": [[2.572, 1.274, 12.603], [4.858, 1.587, 7.664], [4.873, 6.725, 9.565], [4.294, 5.002, 6.742], [8.56, 4.038, 14.643], [4.013, 0.533, 12.793], [0.268, 2.926, 17.792], [9.667, 4.363, 6.147], [8.791, 8.791, 8.29], [3.779, 1.825, 10.126], [9.619, 6.216, 7.81], [8.195, 3.984, 6.768], [3.96, 5.545, 10.147], [8.882, 0.385, 5.196], [7.023, 5.058, 6.411], [7.872, 5.306, 10.424], [2.601, 3.229, 5.931], [0.632, 1.61, 14.381], [8.309, 2.648, 10.788], [2.325, 1.642, 6.032], [2.251, 3.866, 11.344], [7.65, 1.052, 6.041], [4.755, 4.294, 12.405], [9.894, 7.629, 8.546], [10.248, 7.777, 14.33], [5.708, 5.776, 6.999], [1.197, 8.036, 6.271], [2.017, 6.606, 15.438], [0.794, 8.129, 7.868], [0.125, 5.529, 6.716], [5.448, 7.662, 10.765], [8.999, 10.402, 8.296], [2.305, 1.253, 7.635], [1.707, 6.327, 12.756], [0.942, 1.291, 5.289], [7.701, 0.554, 7.593], [5.988, 5.991, 8.587], [3.509, 1.893, 8.542], [6.313, 8.867, 13.187], [4.041, 7.572, 13.05], [1.005, 0.949, 12.894], [0.524, 9.231, 5.418], [9.939, 1.412, 15.488], [5.093, 8.478, 12.162], [7.13, 3.553, 13.936], [8.339, 3.732, 8.364], [9.078, 6.2, 11.038], [3.242, 3.494, 8.551], [4.696, 9.592, 7.108], [5.389, 7.23, 6.338], [7.774, 2.646, 5.988], [4.857, 0.524, 6.406], [4.173, 8.086, 7.015], [5.974, 3.557, 9.973], [3.883, 7.493, 8.509], [3.593, 0.827, 5.423], [7.586, 3.798, 9.866], [7.384, 8.533, 15.929], [5.882, 2.503, 14.244], [1.544, 5.079, 7.376], [6.196, 0.616, 5.508], [8.489, 0.275, 12.267], [10.231, 5.098, 11.257], [9.827, 7.332, 10.111], [0.556, 6.672, 5.65], [9.276, 0.446, 9.774], [0.712, 9.859, 12.983], [10.387, 0.167, 5.776], [2.803, 8.039, 6.154], [2.924, 4.26, 7.146], [9.11, 1.285, 11.161], [10.269, 0.291, 7.386], [5.118, 2.663, 21.543], [8.546, 0.966, 22.007], [6.186, 4.398, 22.981], [0.936, 3.853, 16.519], [1.911, 6.144, 23.958], [5.152, 6.171, 21.527], [2.244, 4.052, 14.028], [1.605, 6.13, 20.234], [6.903, 6.386, 16.804], [3.416, 7.862, 18.048], [4.375, 9.889, 11.69], [8.571, 7.83, 22.024], [9.596, 0.895, 23.735], [10.104, 2.42, 19.393], [3.065, 0.993, 20.258], [6.184, 0.897, 22.988], [8.382, 2.645, 24.082], [3.24, 7.896, 23.919], [7.074, 6.15, 22.362], [0.634, 4.349, 20.681], [3.534, 4.649, 16.73], [1.911, 9.641, 23.961], [4.178, 7.903, 22.067], [7.074, 2.646, 22.363], [1.44, 2.43, 20.472], [8.38, 6.14, 24.078], [7.827, 6.011, 20.41], [6.473, 4.556, 17.724], [5.634, 6.355, 15.299], [0.491, 0.669, 20.817], [9.598, 4.396, 23.723], [3.796, 10.168, 14.162], [3.529, 0.987, 18.167], [3.236, 0.894, 23.909], [0.159, 2.638, 23.019], [9.534, 4.09, 17.91], [7.074, 9.648, 22.366], [8.617, 4.202, 21.978], [2.641, 6.157, 22.097], [8.38, 9.642, 24.088], [0.158, 6.143, 23.022], [0.158, 9.641, 23.031], [6.184, 7.897, 22.99], [0.871, 4.391, 24.795], [4.185, 4.431, 22.065], [4.19, 0.91, 22.08], [8.929, 9.289, 17.133], [9.144, 4.417, 19.924], [2.691, 3.156, 15.728], [5.297, 0.214, 17.673], [9.596, 7.896, 23.731], [9.03, 7.774, 19.994], [3.238, 4.397, 23.907], [3.183, 7.882, 20.173], [2.66, 2.725, 22.109], [2.634, 9.629, 22.081], [9.89, 4.357, 13.78], [6.319, 1.423, 15.418], [4.5, 4.737, 18.379], [5.106, 9.665, 21.532], [0.871, 0.896, 24.804], [8.961, 0.72, 19.98], [7.752, 9.576, 20.456], [8.128, 0.567, 18.036], [2.102, 6.398, 18.265], [1.91, 2.643, 23.956], [0.87, 7.89, 24.803], [9.28, 10.434, 15.385], [1.582, 9.549, 20.275], [0.052, 8.127, 16.879], [7.627, 2.533, 20.081], [0.588, 7.877, 20.755], [4.747, 2.674, 18.441], [5.248, 1.602, 13.003], [8.333, 5.337, 15.67], [8.117, 7.605, 18.113], [10.156, 6.157, 19.269], [3.022, 1.328, 16.323], [0.23, 6.101, 16.652], [2.458, 9.687, 18.444], [1.803, 8.212, 14.121], [8.871, 2.642, 15.487], [8.544, 7.093, 12.272], [4.679, 3.361, 14.907], [4.137, 3.76, 10.752], [4.134, 5.562, 14.106], [6.72, 2.147, 17.683], [1.836, 2.634, 18.499], [8.691, 8.904, 13.376], [3.842, 8.581, 16.253], [5.437, 9.693, 15.498], [0.041, 1.494, 16.998], [0.093, 1.71, 11.772], [3.368, 4.674, 20.103], [5.101, 6.743, 18.098], [1.033, 4.656, 12.555], [9.94, 9.517, 19.091]]}, "structure_after_r2SCAN": {"cell_angstrom": [10.5, 10.5, 30.0], "elements": "O O Si O Si Si Si O O O O Si O O O O O O O Si O Si O Si O Si Si O O Si O Si O O O O O Si O O Si O Si Si O O Si O O O O Si Si O O O Si O Si O O O O O O O O Si O Si Si O O O O O Hf O O Hf Hf Hf O O Hf O O O O O Hf O O Hf Hf Hf Hf O O O O O Hf O Hf O O O Hf O O O O O O O Hf Hf Hf Hf Hf O Hf Hf O O O O O O Hf O O Hf O O O Hf O O Hf O O O O O O O O O Ce O Ce O O O Ta Ce Ce O Ce O Ce O O O O Ta O", "tags": "1010111001001001011010101001001001000011101110100000010011100111011000101121211111112112222112121211112112212112222211111121211111112111122111111111111111111111111111111", "positions_angstrom": [[2.684, 1.038, 12.568], [4.858, 1.587, 7.664], [4.855, 6.669, 9.542], [4.294, 5.002, 6.742], [8.688, 3.591, 14.578], [4.102, 0.248, 12.743], [0.436, 2.327, 17.738], [9.667, 4.363, 6.147], [8.791, 8.791, 8.29], [3.816, 1.762, 10.108], [9.619, 6.216, 7.81], [8.195, 3.984, 6.768], [3.964, 5.484, 10.154], [8.882, 0.385, 5.196], [7.023, 5.058, 6.411], [7.925, 5.225, 10.421], [2.601, 3.229, 5.931], [0.791, 1.212, 14.345], [8.389, 2.596, 10.794], [2.325, 1.642, 6.032], [2.299, 3.677, 11.275], [7.65, 1.052, 6.041], [4.782, 4.088, 12.38], [9.894, 7.629, 8.546], [10.404, 7.548, 14.17], [5.708, 5.776, 6.999], [1.197, 8.036, 6.271], [2.215, 6.232, 15.414], [0.794, 8.129, 7.868], [0.125, 5.529, 6.716], [5.543, 7.502, 10.748], [8.999, 10.402, 8.296], [2.305, 1.253, 7.635], [1.864, 6.052, 12.798], [0.942, 1.291, 5.289], [7.701, 0.554, 7.593], [5.988, 5.991, 8.587], [3.509, 1.893, 8.542], [6.41, 8.677, 13.122], [4.176, 7.306, 13.074], [1.109, 0.687, 12.789], [0.524, 9.231, 5.418], [10.067, 0.951, 15.404], [5.159, 8.243, 12.15], [7.251, 3.15, 13.881], [8.339, 3.732, 8.364], [9.147, 6.093, 11.004], [3.242, 3.494, 8.551], [4.696, 9.592, 7.108], [5.389, 7.23, 6.338], [7.774, 2.646, 5.988], [4.857, 0.524, 6.406], [4.173, 8.086, 7.015], [6.028, 3.488, 9.94], [3.883, 7.493, 8.509], [3.593, 0.827, 5.423], [7.638, 3.727, 9.862], [7.505, 8.089, 15.862], [6.004, 2.108, 14.178], [1.544, 5.079, 7.376], [6.196, 0.616, 5.508], [8.565, 0.233, 12.29], [10.336, 5.038, 11.228], [9.825, 7.302, 10.118], [0.556, 6.672, 5.65], [9.313, 0.393, 9.784], [0.806, 9.603, 12.791], [10.387, 0.167, 5.776], [2.803, 8.039, 6.154], [2.924, 4.26, 7.146], [9.175, 1.226, 11.166], [10.269, 0.291, 7.386], [5.327, 1.991, 21.416], [8.749, 0.311, 21.875], [6.393, 3.724, 22.852], [1.12, 3.296, 16.508], [2.118, 5.471, 23.828], [5.368, 5.498, 21.388], [2.266, 3.735, 13.976], [1.824, 5.499, 20.119], [7.05, 5.855, 16.741], [3.57, 7.273, 17.874], [4.395, 9.61, 11.627], [8.778, 7.166, 21.899], [9.803, 0.222, 23.606], [10.288, 1.802, 19.341], [3.259, 0.348, 20.141], [6.391, 0.224, 22.859], [8.589, 1.972, 23.953], [3.448, 7.222, 23.79], [7.281, 5.477, 22.233], [0.844, 3.728, 20.59], [3.644, 4.078, 16.627], [2.118, 8.968, 23.832], [4.385, 7.232, 21.935], [7.281, 1.973, 22.234], [1.635, 1.785, 20.4], [8.587, 5.466, 23.949], [8.045, 5.376, 20.281], [6.622, 3.982, 17.594], [5.836, 5.867, 15.204], [0.694, 0.013, 20.715], [9.805, 3.723, 23.594], [3.893, 9.86, 14.095], [3.696, 0.434, 18.046], [3.444, 0.22, 23.78], [0.366, 1.964, 22.89], [9.646, 3.423, 17.828], [7.281, 8.974, 22.237], [8.81, 3.527, 21.845], [2.861, 5.51, 21.974], [8.586, 8.968, 23.959], [0.366, 5.47, 22.893], [0.365, 8.968, 22.902], [6.39, 7.224, 22.86], [1.078, 3.717, 24.666], [4.397, 3.76, 21.944], [4.402, 0.233, 21.958], [9.091, 8.728, 17.012], [9.374, 3.817, 19.822], [2.82, 2.628, 15.534], [5.486, -0.296, 17.548], [9.803, 7.222, 23.602], [9.251, 7.154, 19.875], [3.446, 3.724, 23.778], [3.389, 7.248, 20.016], [2.882, 2.06, 21.998], [2.855, 8.964, 21.956], [9.979, 3.965, 13.687], [6.433, 1.029, 15.349], [4.647, 4.151, 18.248], [5.324, 8.994, 21.394], [1.078, 0.222, 24.675], [9.176, 0.069, 19.86], [7.976, 8.911, 20.332], [8.308, -0.049, 17.938], [2.278, 5.794, 18.146], [2.117, 1.969, 23.826], [1.077, 7.217, 24.674], [9.401, 9.979, 15.268], [1.808, 8.919, 20.149], [0.213, 7.562, 16.714], [7.77, 1.851, 19.93], [0.795, 7.248, 20.633], [4.919, 2.111, 18.366], [5.391, 1.251, 12.907], [8.52, 4.845, 15.648], [8.334, 7.011, 17.985], [10.375, 5.525, 19.126], [3.155, 0.826, 16.232], [0.454, 5.527, 16.574], [2.659, 9.096, 18.304], [1.902, 7.938, 14.064], [9.012, 2.176, 15.381], [8.588, 6.897, 12.284], [4.746, 2.935, 14.762], [4.201, 3.675, 10.689], [4.176, 5.25, 14.129], [6.914, 1.606, 17.668], [1.998, 1.999, 18.434], [8.816, 8.741, 13.23], [4.053, 8.082, 16.126], [5.599, 9.266, 15.37], [0.168, 0.932, 16.909], [0.198, 1.576, 11.759], [3.551, 4.034, 19.983], [5.257, 6.164, 17.973], [1.103, 4.409, 12.496], [10.15, 8.894, 18.956]]}, "run_times": ["melt and quench of 2 cells with the learned potential PET-MAD, 64 runs (169 atoms): 2,068 to 5,326 s each on 4 vCPUs (AMD EPYC, Intel Xeon).", "r²SCAN relaxation, 127 runs (169 atoms): 461 to 5,617 s each on 16 vCPUs (AMD EPYC, Intel Xeon).", "HSE06 single point, 4 runs (169 atoms): 771 to 1,297 s each on 16 vCPUs (AMD EPYC, Intel Xeon)."]}